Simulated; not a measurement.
{"formula": "Ba2CaPt9", "space_group": "R-3m", "property": "Bader charges", "method": {"name": "r²SCAN, with Bader's analysis of the density", "program": "our DFT code", "known_error": "In our tests on over 100 crystals, our DFT code's and VASP's mean charges of an element differed by 0.01 e in the median, and by about 0.3 e at most, in perchlorates, where our DFT code's match a calculation with all the electrons."}, "notes": ["Sites are numbered by element in the order of the structure's list, and are given only where an element's atoms differ by 0.05 e or more.", "A Bader charge is not an oxidation state: in a salt it's usually smaller, and in an alloy it also counts how the atoms share the space.", "Our own script averages the atoms' charges, and gives any maximum of the density on a bond between two like atoms of a non-metal or metalloid to those atoms.", "Electrons between the atoms, as in an electride, count as an atom's unless the density has a maximum there.", "The values leave out spin–orbit coupling."], "values": {"mean_charges_e": {"Ba": 1.25, "Ca": 1.52, "Pt": -0.45}, "charges_of_unlike_sites_e": {"Pt1": -0.61, "Pt2": -0.33, "Pt3": -0.46}, "mean_basin_volumes_Å3": {"Ba": 21.4, "Ca": 13.7, "Pt": 20.1}}, "structure": {"cell": {"a": 5.499, "c": 27.158}, "sites": [["Ba", "6c", 0, 0, 0.1406], ["Ca", "3a", 0, 0, 0], ["Pt", "3b", 0, 0, 0.5], ["Pt", "6c", 0, 0, 0.3321], ["Pt", "18h", 0.1662, 0.8338, 0.2533]], "relaxed_in": "r²SCAN", "starting_structure": "a calculated one from the Alexandria database"}, "ground_state": {"method": "r²SCAN", "program": "our DFT code", "energy_above_hull_meV_per_atom": 61, "magnetic_order": "none"}, "run_times": {"this_property": ["Our DFT code, r²SCAN single point with Bader charges (12 atoms, 392 k-points): 72 s on 4 vCPUs (Intel Xeon)."]}}